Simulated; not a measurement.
{"material": "amorphous SiO₂/largely crystalline HfO₂ with an oxide layer of 75% Ac and 25% Y", "family": "dipole layers between amorphous silica and largely crystalline hafnia", "design": {"dopant": "Y", "codopant": "Ac", "share": 75}, "added_cations_1e14_per_cm2": {"Ac": 5.44, "Y": 1.81}, "method": "Learned potentials made this structure. NEP89 quenched the two films, and PET-MAD relaxed them, and then, with every mass set to 25 u, melted the middle of the stack at 5000 K, held it at 3200 K for 4.5 ps, cooled it to 1400 K in 9 ps and then to 100 K, and relaxed it. r²SCAN at 500 eV (PAW, Γ point, dipole correction) then relaxed it for up to 12 steps, towards 0.12 eV/Å. Atoms tagged 0 stayed where the potentials put them, and those tagged 2 moved as one body. The undoped stacks' and crystalline oxides' values were calculated beforehand in the DFT code, with the same PAW files. A threshold shift is the vacuum step of a blank, which is the same stack with a layer of HfO₂, less this stack's.", "check_against_measurements": "This method missed its check: for six elements, differences between mean shifts were 0.32 V off, where 0.25 was allowed and predicting no change gives 0.44. That supports a large change's direction, and not its size. The other quantities are unchecked. No measured shift was compared for Ac. Measured with Y alone, in other stacks: −0.14 V for 0.1 nm of its oxide, and −0.22 V for 0.7 nm (Zheng et al., IEEE Transactions on Electron Devices, 2022).", "limits": "There is no silicon channel, gate metal or fixed charge, and the layer was put at the interface by hand. The potentials have no explicit long-range electrostatics. PET-MAD's energies favour large dipoles more than r²SCAN's do, so it probably exaggerates differences between layers. The slab's free faces can set its gap. The melt's height is fixed by an assumed volume for each oxide, which the added thickness mostly repeats.", "note": "This is one small glass. Its step scatters from glass to glass by 0.6 to 1.2 V, depending on the layer, so only the mean of many is a prediction. A state's shares are as the DFT code divides it among the atoms, and another division would give other shares.", "zero_of_the_shifts": "The blank only adds HfO₂ to HfO₂, which should shift nothing, yet its vacuum step lies 0.26 ± 0.05 V from that of the stack with no layer, for an unknown cause. So the zero of these shifts is unsure by about that much, and those from the blank were mostly more negative than the measured ones.", "threshold_shift_of_all_cells_V": {"mean": -0.555, "standard_error": 0.07, "cells": 128, "mean_from_the_stack_with_no_layer": -0.291}, "r2SCAN": {"vacuum_step_hafnia_less_silica_eV": 0.776, "slab_gap_eV": 3.153, "highest_filled_state_shares": {"O": 0.95, "Si": 0.0, "Hf": 0.05, "Y": 0.0, "Ac": 0.0}, "lowest_empty_state_shares": {"O": 0.69, "Si": 0.2, "Hf": 0.06, "Y": 0.0, "Ac": 0.06}, "threshold_shift_V": -2.158, "largest_force_left_eV_per_angstrom": 0.101, "dopants": {"Ac": {"effective_coordination_number": 5.06, "oxygen_bond_angstrom": 2.494, "share_of_its_oxygens_on_Si": 0.48, "share_of_its_oxygens_on_Hf": 0.56}, "Y": {"effective_coordination_number": 5.32, "oxygen_bond_angstrom": 2.31, "share_of_its_oxygens_on_Si": 0.08, "share_of_its_oxygens_on_Hf": 0.85}}, "Si_O_Si_bridges": 39, "oxygens_on_one_Si": 18, "O_O_bonds": 0}, "structure_from_the_learned_potentials": {"cell_angstrom": [10.5, 10.5, 30.0], "elements": "O O O O O O O O Si O Si O O O Si O Si O O Si O Si O O Si Si Si O O O Si O O O Si O Si O O O Si O O O O O O O O Si Si Si Si O Si O O O O Si O O Si O Si O Si O O O Si Si Hf O O Hf Hf O O O O Hf O O O O O Hf O Hf O O O O Hf O O Hf O Hf O Hf O O O O O O Hf O O O O Hf Hf Hf O Hf O O Hf O O O Hf O Hf O O O Hf Hf O O Hf O Hf O O O Hf O Hf O O O O Y Y O O O Ac Ac O O Ac O O Ac Ac Ac O O", "tags": "00101010110110110010100000011110010101010110100010100010111100111010101121212222121221211112112121121212221122221211212211212212212211211112121111111111111111111111", "positions_angstrom": [[5.346, 7.885, 5.685], [6.791, 5.822, 6.085], [7.339, 10.032, 10.469], [0.037, 2.566, 6.9], [4.456, 7.094, 17.547], [3.437, 4.273, 8.319], [9.639, 6.447, 13.588], [1.665, 0.792, 5.932], [4.664, 9.482, 11.703], [7.297, 2.11, 10.314], [1.586, 2.216, 6.695], [7.374, 4.691, 10.246], [0.855, 0.989, 12.094], [2.336, 8.826, 7.431], [7.923, 0.776, 9.672], [1.633, 3.489, 9.979], [7.77, 0.373, 6.533], [4.191, 5.452, 6.061], [3.711, 8.97, 15.911], [1.474, 7.513, 7.907], [4.983, 0.591, 11.804], [8.383, 5.905, 6.355], [7.542, 0.557, 8.129], [5.347, 9.317, 7.881], [9.937, 8.491, 6.144], [5.214, 8.133, 8.996], [2.143, 9.734, 6.07], [1.244, 4.636, 12.228], [5.979, 8.703, 12.221], [4.262, 8.884, 10.164], [9.855, 1.348, 11.557], [5.153, 6.782, 8.08], [8.458, 3.424, 8.22], [3.297, 2.312, 12.805], [2.932, 2.97, 9.134], [3.788, 2.043, 10.106], [5.375, 6.476, 6.483], [8.525, 8.045, 11.772], [8.534, 5.994, 7.98], [3.313, 9.234, 12.509], [9.028, 3.075, 6.722], [7.615, 3.432, 12.688], [9.944, 5.002, 9.92], [8.937, 9.77, 6.234], [1.355, 10.064, 14.761], [9.098, 7.178, 5.608], [3.725, 9.862, 5.629], [1.899, 6.135, 7.128], [9.569, 0.799, 10.029], [8.52, 4.809, 9.09], [7.183, 8.575, 11.111], [2.922, 4.879, 6.889], [5.168, 9.394, 6.252], [10.449, 7.977, 7.599], [4.947, 6.083, 16.278], [0.84, 8.941, 5.366], [6.54, 7.73, 9.882], [9.422, 8.985, 14.182], [8.675, 0.898, 12.504], [0.477, 4.203, 10.85], [6.382, 10.398, 5.819], [2.355, 1.893, 8.081], [10.293, 10.018, 15.13], [5.382, 3.346, 11.552], [6.98, 3.431, 11.221], [8.192, 1.866, 6.025], [4.389, 2.092, 11.604], [2.261, 3.598, 6.097], [1.682, 7.414, 9.477], [8.988, 4.465, 5.87], [9.656, 7.896, 12.962], [3.922, 8.658, 17.497], [3.896, 2.408, 24.209], [5.067, 9.61, 18.105], [2.607, 4.161, 24.579], [2.215, 5.834, 20.524], [1.231, 4.16, 23.109], [0.109, 9.41, 22.813], [7.888, 5.903, 22.619], [7.883, 9.405, 22.618], [7.688, 4.78, 18.111], [3.893, 9.408, 24.21], [6.304, 6.544, 15.598], [5.362, 5.909, 22.812], [5.047, 7.658, 24.63], [6.016, 2.376, 19.098], [2.635, 9.408, 22.627], [7.613, 2.41, 20.425], [4.114, 8.188, 20.318], [1.384, 2.808, 13.098], [10.382, 4.286, 17.198], [7.853, 7.657, 24.571], [6.435, 4.007, 21.021], [5.122, 4.723, 17.174], [1.23, 7.661, 23.111], [6.656, 7.957, 20.943], [2.602, 0.658, 24.581], [2.479, 9.404, 20.445], [7.645, 9.482, 19.191], [3.899, 5.908, 24.207], [9.208, 1.037, 20.176], [6.482, 4.16, 23.104], [10.259, 9.082, 19.371], [10.293, 7.661, 24.634], [5.049, 4.159, 24.632], [2.605, 7.661, 24.583], [10.089, 2.99, 11.6], [8.32, 3.382, 15.404], [9.141, 9.408, 24.202], [2.638, 5.912, 22.626], [0.111, 2.41, 22.813], [5.357, 9.41, 22.814], [2.457, 8.851, 18.291], [9.143, 2.409, 24.203], [9.897, 2.51, 16.507], [7.856, 1.961, 14.05], [5.045, 0.66, 24.634], [0.59, 2.271, 20.074], [7.852, 0.661, 24.567], [10.292, 0.659, 24.631], [8.666, 8.551, 20.666], [1.468, 7.694, 21.025], [7.854, 4.162, 24.58], [1.11, 6.09, 18.82], [6.474, 0.66, 23.102], [7.885, 2.417, 22.619], [5.596, 9.608, 20.064], [0.114, 5.911, 22.818], [10.296, 4.158, 24.633], [1.221, 4.183, 20.994], [1.228, 0.66, 23.109], [9.143, 5.907, 24.205], [9.568, 1.012, 14.991], [9.35, 3.527, 19.976], [6.477, 7.66, 23.101], [3.966, 0.313, 20.406], [0.544, 7.85, 17.789], [9.298, 6.93, 17.6], [0.605, 8.234, 12.309], [2.637, 2.406, 22.627], [9.183, 0.102, 18.402], [5.359, 2.41, 22.814], [9.445, 5.267, 18.894], [3.814, 4.921, 19.827], [0.254, 1.562, 18.085], [1.13, 2.871, 15.006], [2.391, 2.65, 19.221], [4.2, 2.503, 20.491], [6.271, 2.801, 17.03], [1.022, 7.155, 16.043], [4.033, 2.273, 16.594], [8.236, 1.611, 17.394], [8.569, 5.897, 15.616], [3.789, 0.694, 15.032], [3.649, 5.847, 15.341], [6.173, 1.483, 14.856], [2.623, 4.068, 17.267], [8.877, 6.682, 20.21], [1.311, 0.608, 20.975], [6.012, 5.92, 19.589], [1.603, 9.393, 10.628], [2.314, 7.574, 14.276], [6.536, 0.722, 21.039], [10.064, 9.588, 16.714]]}, "structure_after_r2SCAN": {"cell_angstrom": [10.5, 10.5, 30.0], "elements": "O O O O O O O O Si O Si O O O Si O Si O O Si O Si O O Si Si Si O O O Si O O O Si O Si O O O Si O O O O O O O O Si Si Si Si O Si O O O O Si O O Si O Si O Si O O O Si Si Hf O O Hf Hf O O O O Hf O O O O O Hf O Hf O O O O Hf O O Hf O Hf O Hf O O O O O O Hf O O O O Hf Hf Hf O Hf O O Hf O O O Hf O Hf O O O Hf Hf O O Hf O Hf O O O Hf O Hf O O O O Y Y O O O Ac Ac O O Ac O O Ac Ac Ac O O", "tags": "00101010110110110010100000011110010101010110100010100010111100111010101121212222121221211112112121121212221122221211212211212212212211211112121111111111111111111111", "positions_angstrom": [[5.346, 7.885, 5.685], [6.791, 5.822, 6.085], [7.416, 9.994, 10.416], [0.037, 2.566, 6.9], [4.421, 6.672, 17.398], [3.437, 4.273, 8.319], [9.37, 6.086, 13.308], [1.665, 0.792, 5.932], [4.731, 9.427, 11.695], [7.265, 2.085, 10.27], [1.586, 2.216, 6.695], [7.396, 4.657, 10.261], [0.93, 0.964, 11.948], [2.336, 8.826, 7.431], [7.95, 0.777, 9.66], [1.635, 3.498, 9.964], [7.77, 0.373, 6.533], [4.191, 5.452, 6.061], [3.676, 8.566, 15.779], [1.474, 7.513, 7.907], [5.023, 0.538, 11.713], [8.383, 5.905, 6.355], [7.542, 0.557, 8.129], [5.347, 9.317, 7.881], [9.937, 8.491, 6.144], [5.214, 8.133, 8.996], [2.143, 9.734, 6.07], [1.297, 4.631, 12.224], [6.073, 8.673, 12.17], [4.272, 8.824, 10.173], [9.924, 1.342, 11.448], [5.153, 6.782, 8.08], [8.458, 3.424, 8.22], [3.334, 2.218, 12.772], [2.932, 2.97, 9.134], [3.816, 2.055, 10.081], [5.375, 6.476, 6.483], [8.622, 7.952, 11.571], [8.534, 5.994, 7.98], [3.416, 9.147, 12.551], [9.028, 3.075, 6.722], [7.647, 3.238, 12.671], [9.957, 4.993, 9.901], [8.937, 9.77, 6.234], [1.304, 9.707, 14.592], [9.098, 7.178, 5.608], [3.725, 9.862, 5.629], [1.899, 6.135, 7.128], [9.602, 0.864, 9.906], [8.52, 4.809, 9.09], [7.254, 8.534, 11.04], [2.922, 4.879, 6.889], [5.168, 9.394, 6.252], [10.449, 7.977, 7.599], [4.923, 5.66, 16.134], [0.84, 8.941, 5.366], [6.568, 7.723, 9.812], [9.365, 8.639, 14.061], [8.785, 0.773, 12.366], [0.496, 4.226, 10.858], [6.382, 10.398, 5.819], [2.355, 1.893, 8.081], [10.258, 9.65, 15.012], [5.394, 3.329, 11.548], [6.996, 3.38, 11.229], [8.192, 1.866, 6.025], [4.427, 2.049, 11.582], [2.261, 3.598, 6.097], [1.707, 7.357, 9.457], [8.988, 4.465, 5.87], [9.618, 7.567, 12.84], [3.908, 8.239, 17.357], [3.904, 1.951, 24.068], [5.058, 9.182, 17.965], [2.615, 3.704, 24.438], [2.196, 5.396, 20.388], [1.238, 3.703, 22.968], [0.116, 8.953, 22.671], [7.896, 5.446, 22.477], [7.89, 8.948, 22.477], [7.697, 4.358, 18.019], [3.9, 8.951, 24.068], [6.235, 6.156, 15.398], [5.369, 5.452, 22.67], [5.054, 7.201, 24.489], [5.982, 1.938, 18.968], [2.642, 8.951, 22.485], [7.6, 1.96, 20.261], [4.117, 7.734, 20.168], [1.43, 2.734, 13.03], [10.387, 3.873, 17.103], [7.86, 7.2, 24.429], [6.432, 3.54, 20.891], [5.154, 4.335, 17.056], [1.237, 7.204, 22.97], [6.668, 7.52, 20.807], [2.609, 0.201, 24.44], [2.475, 8.951, 20.3], [7.643, 9.038, 19.051], [3.906, 5.451, 24.066], [9.209, 0.569, 20.071], [6.489, 3.703, 22.963], [10.264, 8.637, 19.221], [10.301, 7.204, 24.493], [5.056, 3.702, 24.49], [2.612, 7.204, 24.441], [10.132, 2.977, 11.575], [8.266, 2.997, 15.372], [9.149, 8.951, 24.061], [2.646, 5.455, 22.484], [0.118, 1.954, 22.672], [5.365, 8.954, 22.673], [2.446, 8.413, 18.148], [9.151, 1.952, 24.061], [9.846, 2.111, 16.46], [7.848, 1.661, 13.964], [5.052, 0.203, 24.492], [0.584, 1.813, 19.964], [7.859, 0.204, 24.426], [10.299, 0.202, 24.49], [8.67, 8.108, 20.533], [1.462, 7.252, 20.894], [7.862, 3.705, 24.438], [1.127, 5.678, 18.666], [6.482, 0.203, 22.96], [7.892, 1.96, 22.478], [5.596, 9.16, 19.92], [0.121, 5.454, 22.677], [10.303, 3.701, 24.492], [1.194, 3.757, 20.849], [1.235, 0.203, 22.968], [9.15, 5.45, 24.064], [9.51, 0.637, 14.926], [9.346, 3.062, 19.828], [6.485, 7.203, 22.96], [3.967, -0.148, 20.274], [0.522, 7.423, 17.619], [9.286, 6.514, 17.506], [0.629, 7.829, 12.287], [2.644, 1.949, 22.486], [9.18, -0.342, 18.289], [5.366, 1.954, 22.672], [9.451, 4.83, 18.784], [3.763, 4.464, 19.657], [0.249, 1.122, 17.962], [1.111, 2.559, 14.886], [2.369, 2.166, 19.129], [4.188, 2.04, 20.356], [6.244, 2.401, 16.908], [0.905, 6.763, 15.818], [4.054, 1.898, 16.52], [8.206, 1.208, 17.362], [8.534, 5.537, 15.486], [3.699, 0.343, 14.952], [3.6, 5.362, 15.238], [6.161, 1.128, 14.682], [2.621, 3.705, 17.214], [8.914, 6.247, 20.103], [1.306, 0.139, 20.841], [5.982, 5.476, 19.467], [1.594, 9.245, 10.796], [2.364, 7.167, 14.16], [6.542, 0.269, 20.895], [10.059, 9.181, 16.582]]}, "run_times": ["melt and quench of 2 cells with the learned potential PET-MAD, 64 runs (164 atoms): 2,298 to 8,428 s each on 4 vCPUs (AMD EPYC, Intel Xeon).", "r²SCAN relaxation, 128 runs (164 atoms): 363 to 3,059 s each on 16 vCPUs (AMD EPYC, Intel Xeon).", "HSE06 single point, 4 runs (164 atoms): 1,008 to 1,417 s each on 16 vCPUs (AMD EPYC, Intel Xeon)."]}